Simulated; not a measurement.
{"formula": "Ba2AuGa", "space_group": "R3m", "property": "orbital make-up of the electronic states", "method": {"name": "r²SCAN+rVV10, with Löwdin's projections of the states", "program": "our DFT code", "known_error": "In our tests on 61 crystals, our DFT code and VASP agreed within 0.05 eV on a centre and 1 point on a share nine times in ten, but another choice of orbitals often changes a share by 10 to 60% of itself, and typically moves a centre by 0.1 eV, or by 0.3 for an early metal's d and 0.7 for a metal's p."}, "notes": ["Our DFT code projects the states on free atoms' orbitals, made orthogonal by Löwdin's method, and our own script averages over energy, so counts and shares are approximate.", "A shell's centre is the mean energy of the middle 80% of its filled states, over all its element's atoms, and its marks are the means around their 10% and 90% points. Its count includes its share of the bonds, so a formally empty shell has one too.", "Energies are from the Fermi level, and states are counted down to −12 eV, or −17 for Ba 5p, Ga 4s and Ga 4p. A shell may have gaps between its marks, so its centre is a mean and needn't be a level. Weight in a distant band can pull a mark far out, and the centre too.", "Densities of states are of both spins, and are converged to about 5%, except beside narrow peaks and in dips. Those at the Fermi level are averaged over about 0.1 eV, so beside a steep edge they take in its tail.", "The rest of the states lies in shells that aren't named, such as most elements' outer s, or in no orbital, as between the atoms. Most metals' empty p shells aren't projected on, so their neighbours' counts and shares take in part of that weight.", "The empty d shell of Ba is projected on for the shares, and not for the counts.", "The d shell of Ba is wide enough to take in part of the neighbours' states, so its weight at the Fermi level can be too high.", "These states are calculated without spin–orbit coupling, which would split Au 5d and Ba 5p."], "caution": "The crystal's structure or ground state is in some doubt; see the notes after the results.", "structure": {"cell": {"a": 4.622, "c": 25.869}, "sites": [["Ba", "3a", 0, 0, 0], ["Ba", "3a", 0, 0, 0.1636], ["Au", "3a", 0, 0, 0.4151], ["Ga", "3a", 0, 0, 0.7486]], "relaxed_in": "r²SCAN+rVV10", "starting_structure": "a calculated one from the Alexandria database"}, "values": {"filled_shells": {"Ba 5p": {"electrons_per_atom": 6.0, "centre_eV": -14.31, "lower_mark_eV": -14.5, "upper_mark_eV": -14.2}, "Au 5d": {"electrons_per_atom": 9.7, "centre_eV": -4.89, "lower_mark_eV": -5.5, "upper_mark_eV": -4.3}, "Ga 4s": {"electrons_per_atom": 1.6, "centre_eV": -6.01, "lower_mark_eV": -7.7, "upper_mark_eV": -2.0}, "Ga 4p": {"electrons_per_atom": 3.0, "centre_eV": -1.94, "lower_mark_eV": -6.7, "upper_mark_eV": -0.3}}, "states_at_the_fermi_level_per_eV_per_atom": 0.65, "mean_states_per_eV_per_atom_in_ranges_from_the_fermi_level": {"−1.5 to 0 eV": 0.65, "−0.3 to 0 eV": 0.57, "0 to 0.3 eV": 0.8, "0 to 1.5 eV": 1.09}, "shares_at_the_fermi_level_percent": {"Ba 5d": 51, "Ga 4p": 27, "Au 5d": 3, "Ga 4s": 1, "the rest": 18}, "states_at_the_fermi_level_per_eV_per_atom_of_its_element": {"Ba 5d": 0.66, "Au 5d": 0.071, "Ga 4s": 0.031, "Ga 4p": 0.71}}, "ground_state": {"method": "r²SCAN+rVV10", "program": "our DFT code", "energy_above_hull_meV_per_atom": 69, "magnetic_order": "ferromagnetic", "kind_of_order_is_decided_in_this_method": false}, "notes_on_the_results": {"notes": ["Within 1.5 eV of the Fermi level the density of states, per eV and atom and averaged over about 0.1 eV, is highest (1.50) at +0.70 eV. Within 1.5 eV of the Fermi level it is lowest (0.29) at the lower end of that range.", "The remaining notes are on the crystal's structure and ground state.", "The magnetic order is undecided, since no order with opposed spins was tried. DFT often gives a metal weak moments that the real one lacks, so this one's may not be real."]}, "run_times": {"this_property": ["Our DFT code, r²SCAN+rVV10 single point with density of states, 2 runs (4 atoms, 9×9×9 k-mesh, 17×17×17 k-mesh for the density of states, spin-polarised): 3.2 min each on 16 vCPUs (AMD EPYC).", "Of these, the runs added for the analysis of the shells (methods run: r²SCAN+rVV10) used 52 vCPU-minutes.", "Of these, the runs added for the analysis of the Fermi level (methods run: r²SCAN+rVV10) used 51 vCPU-minutes.", "A calculation may also rest on runs that weren't added for it."]}}